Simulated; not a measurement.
{"formula": "BaBrCl", "space_group": "Pnma", "property": "electronic permittivity and Born charges", "method": {"name": "HSE06 perturbation theory, with the ions held, on the structure from r²SCAN+rVV10", "program": "dft", "known_error": "In our tests of HSE06 on 19 crystals without moments, the electronic permittivity was typically 2% from the measured one, and at worst 35% too low."}, "notes": ["The indices and the reflectance, at normal incidence, hold well below the gap and above the vibrations, and the polarisability is by Clausius and Mossotti's relation. A single permittivity is a mean over directions, and the single index and the reflectance follow from the mean electronic permittivity. The principal indices are listed lowest first, and the birefringence is their spread.", "Tensors have x along a and y in the plane of a and b, and a Born tensor is that of the atom at its site's listed position, with a row for each direction of the field.", "The structure's stability wasn't tested in HSE06.", "The remaining notes are on the crystal's structure and ground state.", "The gap of a halide in r²SCAN+rVV10 is typically 25 to 35% too narrow, by our tests."], "caution": "The crystal's structure or ground state is in some doubt; see the notes after the results.", "structure": {"cell": {"a": 7.928, "b": 4.918, "c": 9.944}, "sites": [["Ba", "4c", 0.23, 0.25, 0.1059], ["Br", "4c", 0.1432, 0.25, 0.4202], ["Cl", "4c", 0.5156, 0.25, 0.661]], "relaxed_in": "r²SCAN+rVV10", "starting_structure": "a calculated one from the Materials Project"}, "values": {"electronic_permittivity": 3.14, "refractive_index": 1.77, "principal_refractive_indices": [1.769, 1.772, 1.777], "birefringence": 0.008, "reflectance_below_the_gap": 0.078, "electronic_polarisability_Å3_per_formula_unit": 9.64, "electronic_permittivity_tensor": [[3.13, 0, 0], [0, 3.14, 0], [0, 0, 3.16]], "born_charges_e": [{"site": "Ba", "mean": 2.62, "tensor": [[2.59, 0, -0.09], [0, 2.63, 0], [-0.1, 0, 2.66]]}, {"site": "Br", "mean": -1.26, "tensor": [[-1.23, 0, -0.09], [0, -1.14, 0], [-0.09, 0, -1.41]]}, {"site": "Cl", "mean": -1.36, "tensor": [[-1.35, 0, 0.05], [0, -1.48, 0], [0.01, 0, -1.25]]}]}, "ground_state": {"method": "r²SCAN+rVV10", "program": "dft", "energy_above_hull_meV_per_atom": 82, "magnetic_order": "none"}, "notes_on_the_results": {"notes": ["The remaining notes are on the crystal's structure and ground state.", "The crystal lies 82 meV per atom above another structure of this formula, one from the Materials Project in space group Pnma too but with its atoms arranged differently."]}, "run_times": {"this_property": ["HSE06 single point (12 atoms, 12 k-points): 27 s on 16 vCPUs (Intel Xeon).", "HSE06 DFPT permittivity and Born charges with their ground state (12 atoms, 12 k-points, further k-points of its own for the field's response): 72 s on 16 vCPUs (Intel Xeon).", "Together these used 26 vCPU-minutes."]}}